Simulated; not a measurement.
{"formula": "Na2InPuI6", "space_group": "R3", "property": "relaxed structure and formation energy", "method": {"name": "r²SCAN+U (U = 1 eV on Pu)", "program": "dft", "known_error": "On 18 oxides and halides of Np and Pu in our tests, each left out of the fit of its elements' energies, it missed measured formation enthalpies by 0.04 eV per atom on average, but, partly against estimated enthalpies, it put some halides 0.05 to 0.27 too low."}, "notes": ["A learned potential took the relaxation's first steps, and DFT finished it. No distortion of lower symmetry was looked for, except any that an order of spins or orbitals brings, so the crystal may be unstable against one.", "The values with spin–orbit coupling rest on a further run, with no atom moved and the spins started along c. All the others leave it out.", "The hull is built from a list of measured and predicted phases of these elements, in the same method. Most of those were relaxed by a learned potential and then loosely by DFT, which in a few left the potential's cell as it was.", "The energies of the metals with a U, and of O₂, F₂ and Cl₂, each have a shift that is fitted to measured formation enthalpies.", "The density takes Pu's mass number as 244.", "A label such as Na1 counts that element's sites, in the structure's order.", "The formation energy is relative to bcc Na, tetragonal In, Pu's fitted energy and solid I₂.", "Our list of phases has no other structure of this formula, so none was compared.", "The moments on plutonium are the spins alone, without the orbital moment, which opposes the spin and is usually as large or larger. The real moments on plutonium, and their order, may be quite different, or they may vanish. With five 5f electrons plutonium's real moment is about 1 μB at most, and with six it is zero, so a larger spin here doesn't mean a larger real moment.", "Plutonium has no stable isotope, so this crystal is radioactive.", "The formation energy isn't corrected for spin–orbit coupling.", "In our tests on NpO₂ and PuO₂, the gap in r²SCAN+U was 0.9 to 1.4 eV too narrow (against the measured gaps in McCleskey et al., J. Appl. Phys. 113, 013515, 2013).", "r²SCAN+U can choose the wrong magnetic order, or give one to a crystal that really has none."], "caution": "Some of these results are doubtful; see the notes after them.", "structure": {"cell": {"a": 8.091, "c": 22.408}, "sites": [["Na", "3a", 0, 0, 0], ["Na", "3a", 0, 0, 0.4883], ["In", "3a", 0, 0, 0.1865], ["Pu", "3a", 0, 0, 0.6752], ["I", "9b", 0.0032, 0.3447, 0.4163], ["I", "9b", 0.0169, 0.6349, 0.2545]], "relaxed_in": "r²SCAN+U (U = 1 eV on Pu)", "before_relaxation": {"source": "a calculated one from the Alexandria database", "space_group": "R3", "cell": {"a": 8.123, "c": 22.628}, "sites": [["Na", "3a", 0, 0, 0], ["Na", "3a", 0, 0, 0.4888], ["In", "3a", 0, 0, 0.186], ["Pu", "3a", 0, 0, 0.676], ["I", "9b", 0.0057, 0.3504, 0.4177], ["I", "9b", 0.022, 0.641, 0.256]]}}, "values": {"formation_energy_eV_per_atom": -1.275, "energy_above_hull_meV_per_atom": 23, "band_gap_eV": 1.18, "gap_is_direct": false, "least_direct_gap_eV": 1.22, "density_g_per_cm3": 4.57, "volume_Å3_per_atom": 42.35, "magnetic_order": "ferromagnetic", "kind_of_order_is_decided_in_this_method": false, "net_moment_μB_per_formula_unit": 5.0, "band_gap_with_spin_orbit_eV": 1.31, "dimensions_of_bonding": 3, "is_polar": true, "nearest_neighbours_Å": {"Pu–I": 3.12, "Na–I": 3.19, "In–I": 3.39}, "neighbours": {"Na1": "6 I (3 at 3.19 and 3 at 3.26 Å) [NaI₆ octahedron, angles 83 to 94°]", "Na2": "6 I (3 at 3.21 and 3 at 3.31 Å) [NaI₆ octahedron, angles 79 to 97°]", "In": "6 I (3 at 3.39 and 3 at 3.54 Å) [InI₆ octahedron, angles 82 to 101°]", "Pu": "6 I (3 at 3.12 and 3 at 3.13 Å) [PuI₆ octahedron, angles 85 to 94°]", "I1": "1 Pu at 3.12 Å, 2 Na at 3.21 and 3.26 Å and 1 In at 3.54 Å", "I2": "1 Pu at 3.13 Å, 2 Na at 3.19 and 3.31 Å and 1 In at 3.39 Å"}, "lowest_mixture_of_other_formulas": [{"formula": "NaI", "space_group": "Fm-3m", "share_of_atoms": 0.4, "formation_energy_eV_per_atom": -1.484, "structure_is_from": "the Materials Project"}, {"formula": "PuI3", "space_group": "R-3", "share_of_atoms": 0.4, "formation_energy_eV_per_atom": -1.49, "structure_is_from": "Alexandria"}, {"formula": "InI", "space_group": "Cmcm", "share_of_atoms": 0.2, "formation_energy_eV_per_atom": -0.543, "structure_is_from": "the Materials Project"}], "energy_above_that_mixture_meV_per_atom": 23}, "notes_on_the_results": {"notes": ["Another state ties with parallel spins, which are shown by convention.", "Through its 6 I, Na1 shares a face with 1 In, edges with 3 Pu, and corners with 6 Na (Na–I–Na 128 to 142°) and 3 In. Through its 6 I, Na2 shares a face with 1 Pu, edges with 3 In, and corners with 6 Na (Na–I–Na 128 to 142°) and 3 Pu. Through its 6 I, In shares a face with 1 Na, edges with 3 Na, and corners with 3 Na and 6 Pu. Through its 6 I, Pu shares a face with 1 Na, edges with 3 Na, and corners with 3 Na and 6 In.", "The magnetic order is undecided, since the lowest states are too close to rank with confidence. The spins lie 8.1 Å or more apart and hardly couple, so they would be paramagnetic at all but the lowest temperatures.", "An order of the f orbitals shifts atoms by up to 0.03 Å, which is averaged out in the structure that is given.", "Occupations of the f shells' natural orbitals, out of 1 for each spin, with U = 1 eV on Pu: Pu, majority 1.00 × 4, 0.99, 0.09, 0.08 and minority 0.04 × 2, 0.03, 0.01 × 3, 0.00. These 5f orbitals are found without spin–orbit coupling, which would mix them, so the real states are combinations of them.", "The electrons with a U may settle in several states, and this is the lowest that a search found in this cell. The orbitals with a U have less symmetry than the starting structure, and the atoms were free to follow.", "The band gap is indirect, from a point near k = (0.28, −0.01, 0.47) to the zone-boundary point k = (0, 0.5, 1). Both edges of the gap belong to the majority spin. The least direct gap within one spin lies at a point near k = (0.2, 0.01, 0.76). Here k is in the reciprocal axes of the conventional cell."]}, "run_times": {"relaxation_and_ground_state": ["The learned potential PET-OMat, first guess at the structure, which DFT may not use (10 atoms): 10 s on 4 vCPUs (AMD EPYC).", "r²SCAN+U single point, 12 runs (10 atoms, spin-polarised): from 83 s (3×3×3 k-mesh, light settings) to 23 min (3×3×3 k-mesh) on 4 vCPUs (Intel Xeon), summing to 52 min.", "r²SCAN+U single point, 7 runs (20 atoms, 12 k-points, spin-polarised, light settings): 27 to 48 s each on 16 vCPUs (Intel Xeon), summing to 4.0 min.", "r²SCAN+U search for the lowest filling of the orbitals, 3 runs (10 atoms, spin-polarised, light settings): from 1.9 min (8 k-points) to 7.1 min (9 k-points) on 4 vCPUs (Intel Xeon), summing to 12 min.", "r²SCAN+U relaxation, 6 runs (spin-polarised): from 3.9 min (10 atoms, 3×3×3 k-mesh, 3 steps) to 15 min (10 atoms, 120 k-points, 2 steps) on 16 vCPUs (Intel Xeon), summing to 60 min.", "r²SCAN+U single point with band energies, 5 runs (10 atoms, spin-polarised): from 72 s (3×3×3 k-mesh, bands at 18 k-points) to 6.9 min (120 k-points, bands at 123 k-points) on 16 vCPUs (Intel Xeon), summing to 21 min.", "r²SCAN+U+SOC single point with band energies, 2 runs (10 atoms, 3×3×3 k-mesh): 11 min (bands at 18 k-points) and 63 min (with a search for the band edges over many further k-points) on 16 vCPUs (Intel Xeon).", "Together these used 46 vCPU-hours."]}}